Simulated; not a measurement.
{"formula": "YPd8In2", "space_group": "C2/m", "property": "Bader charges", "method": {"name": "r²SCAN, with Bader's analysis of the density", "program": "our DFT code", "known_error": "In our tests on over 100 crystals, our DFT code's and VASP's mean charges of an element differed by 0.01 e in the median, and by about 0.3 e at most, in perchlorates, where our DFT code's match a calculation with all the electrons."}, "notes": ["Sites are numbered by element in the order of the structure's list, and are given only where an element's atoms differ by 0.05 e or more.", "A Bader charge is not an oxidation state: in a salt it's usually smaller, and in an alloy it also counts how the atoms share the space.", "Our own script averages the atoms' charges, and gives any maximum of the density on a bond between two like atoms of a non-metal or metalloid to those atoms.", "Electrons between the atoms, as in an electride, count as an atom's unless the density has a maximum there."], "values": {"mean_charges_e": {"Y": 1.75, "Pd": -0.4, "In": 0.74}, "charges_of_unlike_sites_e": {"Pd1": -0.37, "Pd2": -0.38, "Pd3": -0.49, "Pd4": -0.38}, "mean_basin_volumes_Å3": {"Y": 13.2, "Pd": 17.5, "In": 15.3}}, "structure": {"cell": {"a": 14.402, "b": 4.145, "c": 6.465, "beta": 107.86}, "sites": [["Y", "2a", 0, 0, 0], ["Pd", "4i", 0.0947, 0, 0.464], ["Pd", "4i", 0.1805, 0, 0.915], ["Pd", "4i", 0.357, 0, 0.8019], ["Pd", "4i", 0.4598, 0, 0.2791], ["In", "4i", 0.2798, 0, 0.3426]], "relaxed_in": "r²SCAN", "starting_structure": "a calculated one from the Alexandria database"}, "ground_state": {"method": "r²SCAN", "program": "our DFT code", "energy_above_hull_meV_per_atom": 70, "magnetic_order": "none"}, "run_times": {"this_property": ["Our DFT code, r²SCAN single point with Bader charges (11 atoms, 512 k-points): 14 s on 16 vCPUs (AMD EPYC)."]}}